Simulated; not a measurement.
{"formula": "ZnCr2O4", "space_group": "Fd-3m", "property": "the band gap in LAK, TASK, mTASK or HLE17, semilocal stand-ins for a hybrid", "method": {"name": "a meta-GGA made for gaps, starting from the crystal as relaxed in r²SCAN+U (U = 1 eV on Cr)", "program": "VASP 6.6.1", "settings": {"functional": "LAK"}, "run_in": "LAK", "in_general": "Each meta-GGA is self-consistent on the ground state's structure and magnetic order, without spin–orbit coupling. In our tests against measured gaps, mean errors for s–p semiconductors and wide-gap insulators were: TASK +0.1 and −0.5 eV, mTASK +0.4 and +0.5, LAK −0.2 and −2.4, HLE17 −0.3 and −1.7, and r²SCAN −0.6 and −2.5. All were low for oxides with empty d shells, and TASK averaged −0.7 in oxides and fluorides. VASP gives the levels, and our own scripts find the band edges. Any check in GPAW calls Libxc through a wrapper of our own for LAK and HLE17, and makes some of its PAW files afresh."}, "values": {"band_gap_in_LAK_in_eV": 3.04, "excess_of_the_least_direct_gap_over_the_band_gap_in_LAK_in_eV": 0}, "structure": {"origin_choice": 2, "cell": {"a": 8.33}, "sites": [["Zn", "8a", 0.125, 0.125, 0.125], ["Cr", "16d", 0.5, 0.5, 0.5], ["O", "32e", 0.2611, 0.2611, 0.2611]], "relaxed_in": "r²SCAN+U (U = 1 eV on Cr)", "starting_structure": "a measured one from the Crystallography Open Database"}, "notes_on_the_results": {"notes": ["Band gap in LAK, by VASP, on the structure and in the magnetic order that r²SCAN+U gave: 3.04 eV, direct. That is in the zone of the magnetic cell, which is twice as large as the crystal's primitive cell and folds its bands.", "Band gap in r²SCAN+U itself, by our DFT code in the ground state: 3.09 eV, direct.", "Moments within atomic spheres in LAK: Cr 2.43 μB (r²SCAN+U has 2.43)."]}, "run_times": {"this_calculation": ["VASP, LAK ground state and band-edge search, including its r²SCAN start (28 atoms, 36 k-points, spin-polarised): 73 min on 16 vCPUs (Intel Xeon)."]}}